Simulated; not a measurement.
{"formula": "Sr2Cr3As2O2", "space_group": "I4/mmm", "property": "dilute substitutional solute", "of": {"solute": "Cu"}, "method": {"name": "r²SCAN supercell, relaxed in a fixed cell and corrected for its strain", "program": "dft", "known_error": "In pure non-magnetic metals, plain r²SCAN missed 22 measured heats of solution by 0.13 eV on average and up to 0.5, 32 changes of volume by 0.6 Å³ and up to 3.8, with transition metals' the worst, and 18 bindings with a vacancy by 0.07 eV and up to 0.2, and all three heats at saturation were 0.3 to 0.7 eV too high; no compound was checked; no magnet was checked in this functional."}, "notes": ["An element's sites are numbered in the order in which the structure lists them.", "The remaining notes are on the crystal's structure and ground state.", "r²SCAN can give a metal moments that are too large, or that the real one lacks, and can choose the wrong order.", "r²SCAN's large moments on Cr made several metals' volumes over 5% too large in our tests."], "values": {"replaces": "Cr", "site": ["Cr", "4d", 0, 0.5, 0.25], "heat_of_solution_from_its_element_eV": 0.02, "chemical_potential_of_the_replaced_atom_for_that_heat_from_its_element_eV": -0.24, "heat_of_solution_at_saturation_eV": 0.27, "change_of_volume_Å3_per_solute_atom": -1.5}, "structure": {"cell": {"a": 4.043, "c": 18.728}, "sites": [["Sr", "4e", 0, 0, 0.4118], ["Cr", "2a", 0, 0, 0], ["Cr", "4d", 0, 0.5, 0.25], ["As", "4e", 0, 0, 0.1678], ["O", "4c", 0, 0.5, 0]], "relaxed_in": "r²SCAN", "starting_structure": "a calculated one from the Open Quantum Materials Database"}, "ground_state": {"method": "r²SCAN", "program": "dft", "energy_above_hull_meV_per_atom": 0, "magnetic_order": "antiferromagnetic"}, "notes_on_the_results": {"notes": ["One atom of Cu took the place of one of Cr or As or Sr or O in an antiferromagnetic supercell of 90 atoms that repeats every 9.0 Å, and the atoms were relaxed in the fixed cell. Each of six unlike sites was calculated.", "Its heat of solution on Cr2 is 0.02 eV, counted from fcc Cu (space group Fm-3m). That is for the growth of the host that favours the solute most, with a chemical potential, counted from the element at 0 K, of −0.24 eV for Cr, in equilibrium with solid SrCr₂O₄ from the Materials Project, solid CrAs from the Materials Project and solid SrAs from the Materials Project. The heat would be 1.81 eV on As, 2.01 eV on Cr1, 2.22 eV on Sr, 3.09 eV on O and 3.13 eV on O, in the growth that favours each. So those differences needn't be site preferences. The Cu prefers the site of Cr2 to that of Sr by 2.20 eV where the host is grown poorest in Cr, the site of Cr2 to that of As by 1.55 eV where it is poorest in As, the site of Cr2 to that of As by 1.80 eV where it is poorest in Sr, and the site of Cr2 to that of As by 1.69 eV where it is poorest in O. At saturation the heat on Cr2 is 0.27 eV, with chemical potentials, counted from the elements at 0 K, of −0.01 eV for Cu and 0.00 eV for Cr, in equilibrium with solid SrCr₂O₄ from the Materials Project, solid CrAs from the Materials Project and solid SrCuAs from the Materials Project. The higher the heat at saturation, the less dissolves.", "With the Cu on Cr2, relaxing moves the nearest atoms: 4 As by 0.03 Å inwards; 4 Cr by 0.01 Å outwards. The Cu stays on the site, and as nearest neighbours has 4 As at 2.51 Å and 4 Cr at 2.87 Å. By the cell's stress and the host's bulk modulus, each atom of Cu would shrink the crystal by 1.5 Å³, or 9% of a mean atom's volume. The Cu itself has next to no moment. The cell has a net moment of 3.20 μB.", "On As the Cu would change the volume by +0.1 Å³, has next to no moment, and has 5 Cr at 2.55 to 2.96 Å. On Cr1 it would change the volume by +1.0 Å³, has a moment of 0.22 μB, and has 4 O at 2.10 Å. On Sr it would change the volume by −10.0 Å³, ends 1.31 Å off the site, has next to no moment, and has 4 Cr at 2.61 Å and 4 As at 2.79 Å. On O it would change the volume by +14.5 Å³, ends 1.62 Å off the site, has next to no moment, and has 2 As at 2.45 Å, 2 Sr at 2.51 Å and 2 Cr at 2.57 Å.", "No site between the atoms was calculated. Each cell was relaxed again after the Cu had been pushed 0.3 Å off its place, so that no symmetry could hold it. That lowered the cell's energy by 0.58 eV for the lone Cu on O and 0.64 eV for the lone Cu on O, and the results above are for those forms. A lower form may still have been missed. Zero-point motion and the entropy of vibrations are left out."]}, "run_times": {"this_property": ["Choice of a supercell: 1 s on 16 vCPUs (AMD EPYC).", "r²SCAN single point, 22 runs (spin-polarised): from 73 s (90 atoms, 12 k-points) to 12 min (90 atoms, 120 k-points) on 16 vCPUs (AMD EPYC), summing to 72 min.", "r²SCAN single point, 5 runs (90 atoms, 120 k-points, spin-polarised): 14 to 16 min each on 32 vCPUs (Intel Xeon), summing to 75 min.", "r²SCAN relaxation in a fixed cell, 21 runs (90 atoms, 12 k-points, spin-polarised): from 87 s (4 steps) to 9.0 min (11 steps) on 16 vCPUs (AMD EPYC), summing to 82 min.", "Together these used 81 vCPU-hours.", "Its runs, timed or not, include those on the perfect crystal, but not any shared ones behind its elements' energies and its competing phases."]}}